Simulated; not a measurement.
{"material": "Ba₀.₅Pb₀.₅SnO₃/SrZr₀.₇₅Hf₀.₂₅O₃ on Ba₀.₅Pb₀.₅SnO₃(001)", "family": "junctions of perovskite oxides", "design": {"substrate": "Ba0.5Pb0.5SnO3", "face": "001", "first": "Ba0.5Pb0.5SnO3", "second": "SrZr0.75Hf0.25O3"}, "junction": "Ba₀.₅Pb₀.₅SnO₃/SrZr₀.₇₅Hf₀.₂₅O₃ on Ba₀.₅Pb₀.₅SnO₃(001)", "structure": "perovskite", "substrate": "Ba₀.₅Pb₀.₅SnO₃", "face": "(001)", "method": {"program": "dft", "version": "0.2.0 for most permittivities and relaxations of superlattices", "settings": "PAW at 520 eV. Each layer is relaxed in r²SCAN as a strained bulk crystal. Its band edges are those of a dielectric-dependent hybrid, which is PBE0 with its share of exact exchange set once to the inverse of the layer's electronic permittivity in r²SCAN. r²SCAN adds the shifts from a finer k-mesh and from spin–orbit coupling. The potentials at the atoms of an r²SCAN superlattice line up the two layers, whose middles are held while the interfaces relax, and the barriers are the mean of its two interfaces'."}, "check_against_measurements": {"summary": "The barrier for holes was compared with five measured junctions (Schafranek et al., 2011; Treske et al., 2015; Baniecki et al., 2017; Kim et al., 2019; Hoffmann et al., 2026), which are too few for a verdict. Two of the five are photoemission values that their authors think 0.3 and 0.4 eV too small, and two more junctions were left out since laboratories disagree. Its mean error was 0.58 eV in a value, more than the measured values' mean size of 0.34 eV, and 0.43 eV in a change between two junctions, which beats predicting no change (0.73 eV) only through one of the five. Two barriers calculated as 1.1 eV were measured as 0.16 and 0.30 eV, and one calculated as −0.54 eV as 0.15 eV. HSE06, which hadn't been chosen beforehand, did better on the same five, with 0.37 eV in a value and 0.16 eV in a change. The barrier for electrons did worse than predicting no change, with a mean error of 1.2 eV on six junctions, whose values were derived from valence offsets and gaps, or from tunnelling fits that their authors call underestimates (Kim et al., 2017 and 2019; Cho et al., 2021). Alloys and the gaps are unchecked.", "properties": {"barrier for holes": {"bar": "missed, with too few cases, an error in a change of 0.43 eV, against a bar of 0.35 and 0.73 for predicting no change, and an error in a value of 0.58 eV, against a bar of 0.17", "least_change_taken_as_resolved": "0.75 eV"}}, "failed": {"barrier for electrons": "an error in a change of 0.83 eV, against a bar of 0.13 and 0.27 for predicting no change"}}, "warnings": "An alloy is one small ordered cell, the interfaces are undoped, and the atoms don't vibrate. Whether a layer could be grown, or would relax its strain, separate or take another structure, is untested. Each bulk layer keeps a centre of inversion, so a ferroelectric is calculated unpolarised. The superlattice's free planes can polarise. In five junctions with a titanate, barring their moves in the plane changed the r²SCAN line-up by up to 0.05 eV. Relaxed in the DFT code's r²SCAN, eleven alloys' lattice constants lay from 0.1% below to 0.8% above the interpolated ones, so an alloy's strains can be out by that much. Two B cations in equal amounts are in rock-salt order, whose gap may be far from a random alloy's. The layers share an AO plane at one interface and a BO₂ plane at the other, and the barriers are the mean of the two. Those planes leave no charge even where the cations' valences differ, so any electron gas is left out.", "definitions": "The barrier for electrons is the second layer's conduction edge less the first's, and that for holes is the first's valence edge less the second's. Of the four methods, the last is the result, and the only one that the check against measurements speaks of. The substrate only sets the lattice in the plane. Strain is positive under tension, against a lattice that in an alloy is interpolated linearly between calculated ones.", "barriers_from_the_first_layer_into_the_second_eV": {"r²SCAN": {"electrons": 2.302, "holes": 0.102}, "HSE06": {"electrons": 2.495, "holes": 0.203}, "dielectric-dependent hybrid": {"electrons": 2.629, "holes": 0.386}, "that hybrid with spin–orbit coupling": {"electrons": 2.629, "holes": 0.378}}, "calculated_alignment": "straddling (type I)", "layers": [{"material": "Ba₀.₅Pb₀.₅SnO₃", "is_an_ordered_model_of_an_alloy": true, "strains_along_the_cell_vectors_in_the_plane_percent": [0.0, 0.0], "principal_strains_in_the_plane_percent": [0.0, 0.0], "strain_along_the_growth_percent": 0.37, "mean_bonds_A": {"Sn–O": 2.064}, "mean_B_O_B_angles_degrees": {"in the plane": 169.9, "across the plane": 165.9}, "electronic_permittivity_r2scan": 4.87, "share_of_exact_exchange": 0.205, "orbitals_of_the_edges_r2scan": {"valence": {"O 2p": 0.836, "Pb 6s": 0.15, "Pb 6p": 0.006}, "conduction": {"O 2s": 0.172, "O 2p": 0.174, "Sn 5s": 0.612, "Ba 6s": 0.011, "Pb 6s": 0.027}}, "gap_eV": {"r²SCAN": 1.965, "HSE06": 2.696, "dielectric-dependent hybrid": 3.028, "that hybrid with spin–orbit coupling": 3.025}, "structure_before_relaxing_A": {"symbols": ["O", "O", "O", "O", "O", "O", "O", "O", "O", "O", "O", "O", "Sn", "Sn", "Sn", "Sn", "Ba", "Pb", "Ba", "Pb"], "cell": [[5.801, 0.0, 0.0], [0.0, 5.801, 0.0], [0.0, 0.0, 8.203]], "positions": [[1.305225, 1.595275, -0.205096], [4.205725, 1.305225, 0.205096], [1.595275, 4.495775, -0.205096], [4.495775, 4.205725, 0.205096], [0.29002, 0.0, 2.05075], [2.61048, 2.9005, 2.05075], [1.305225, 1.595275, 4.306596], [4.205725, 1.305225, 3.896404], [1.595275, 4.495775, 4.306596], [4.495775, 4.205725, 3.896404], [-0.29002, 0.0, 6.15225], [3.19052, 2.9005, 6.15225], [0.0, 0.0, 0.0], [2.9005, 2.9005, 0.0], [0.0, 0.0, 4.1015], [2.9005, 2.9005, 4.1015], [2.9005, 0.0, 2.05075], [0.0, 2.9005, 2.05075], [2.9005, 0.0, 6.15225], [0.0, 2.9005, 6.15225]]}, "structure_after_relaxing_A": {"symbols": ["O", "O", "O", "O", "O", "O", "O", "O", "O", "O", "O", "O", "Sn", "Sn", "Sn", "Sn", "Ba", "Pb", "Ba", "Pb"], "cell": [[5.801, 0.0, 0.0], [0.0, 5.801, 0.0], [0.0, 0.0, 8.233284]], "positions": [[1.346088, 1.554399, 8.070616], [4.250444, 1.349955, 0.000765], [1.550556, 4.451045, 8.232518], [4.454912, 4.246601, 0.162667], [0.1122, 0.228698, 2.058321], [2.671036, 2.789172, 2.058321], [1.346088, 1.554399, 4.279309], [4.250444, 1.349955, 4.115876], [1.550556, 4.451045, 4.117407], [4.454912, 4.246601, 3.953974], [5.6888, -0.228698, 6.174963], [3.129964, 3.011828, 6.174963], [-0.0, 0.0, -0.0], [2.9005, 2.9005, -0.0], [-0.0, 0.0, 4.116642], [2.9005, 2.9005, 4.116642], [2.932734, -0.032411, 2.058321], [0.134153, 2.765682, 2.058321], [2.868266, 0.032411, 6.174963], [-0.134153, 3.035318, 6.174963]]}}, {"material": "SrZr₀.₇₅Hf₀.₂₅O₃", "is_an_ordered_model_of_an_alloy": true, "strains_along_the_cell_vectors_in_the_plane_percent": [-0.05, -0.05], "principal_strains_in_the_plane_percent": [-0.05, -0.05], "strain_along_the_growth_percent": -0.05, "mean_bonds_A": {"Zr–O": 2.099, "Hf–O": 2.085}, "mean_B_O_B_angles_degrees": {"in the plane": 156.5, "across the plane": 156.1}, "electronic_permittivity_r2scan": 4.2, "share_of_exact_exchange": 0.238, "orbitals_of_the_edges_r2scan": {"valence": {"O 2p": 0.988}, "conduction": {"O 2p": 0.024, "Zr 4d": 0.851, "Hf 5d": 0.124}}, "gap_eV": {"r²SCAN": 4.368, "HSE06": 5.394, "dielectric-dependent hybrid": 6.043, "that hybrid with spin–orbit coupling": 6.032}, "structure_before_relaxing_A": {"symbols": ["O", "O", "O", "O", "O", "O", "O", "O", "O", "O", "O", "O", "Zr", "Zr", "Zr", "Hf", "Sr", "Sr", "Sr", "Sr"], "cell": [[5.801, 0.0, 0.0], [0.0, 5.801, 0.0], [0.0, 0.0, 8.210547]], "positions": [[1.305225, 1.595275, -0.205266], [4.205725, 1.305225, 0.205266], [1.595275, 4.495775, -0.205266], [4.495775, 4.205725, 0.205266], [0.290047, 0.0, 2.052637], [2.610453, 2.9005, 2.052637], [1.305225, 1.595275, 4.310539], [4.205725, 1.305225, 3.900007], [1.595275, 4.495775, 4.310539], [4.495775, 4.205725, 3.900007], [-0.290047, 0.0, 6.15791], [3.190547, 2.9005, 6.15791], [0.0, 0.0, 0.0], [2.9005, 2.9005, 0.0], [0.0, 0.0, 4.105273], [2.9005, 2.9005, 4.105273], [2.9005, 0.0, 2.052637], [0.0, 2.9005, 2.052637], [2.9005, 0.0, 6.15791], [0.0, 2.9005, 6.15791]]}, "structure_after_relaxing_A": {"symbols": ["O", "O", "O", "O", "O", "O", "O", "O", "O", "O", "O", "O", "Zr", "Zr", "Zr", "Hf", "Sr", "Sr", "Sr", "Sr"], "cell": [[5.801, 0.0, 0.0], [0.0, 5.801, 0.0], [0.00115, -0.001408, 8.203885]], "positions": [[1.23948, 1.662006, 7.886645], [4.138815, 1.237726, 0.314924], [1.663335, 4.561867, 7.888961], [4.56267, 4.137586, 0.31724], [0.425524, 0.101304, 2.052151], [2.480307, 2.997523, 2.060188], [1.264745, 1.647958, 4.416436], [4.152764, 1.261418, 3.789171], [1.649386, 4.538175, 4.414714], [4.537405, 4.151634, 3.787449], [5.376626, -0.102711, 6.151734], [3.321843, 2.802069, 6.143697], [0.0, 0.0, 0.0], [2.9005, 2.9005, 0.0], [0.000575, -0.000704, 4.101943], [2.901075, 2.899796, 4.101943], [2.934614, -0.164217, 2.057513], [-0.033009, 2.737366, 2.056911], [2.867536, 0.16281, 6.146372], [0.034158, 3.062226, 6.146974]]}}], "superlattice": {"thicknesses_A": {"Ba₀.₅Pb₀.₅SnO₃": 22.6, "SrZr₀.₇₅Hf₀.₂₅O₃": 26.7}, "atoms_held": [1, 3, 6, 8, 11, 14, 17, 20, 23, 26, 29, 31, 34, 36, 39, 42, 45, 48, 51, 53, 56, 59, 63, 66, 70, 73, 76, 79, 82, 85, 89, 92, 95, 98, 102, 105, 108, 111, 115, 118], "structure_before_relaxing_A": {"symbols": ["O", "O", "O", "O", "O", "O", "O", "O", "O", "O", "O", "O", "O", "O", "O", "O", "O", "O", "O", "O", "O", "O", "O", "O", "O", "O", "O", "O", "O", "O", "O", "O", "O", "Sn", "Sn", "Sn", "Sn", "Sn", "Sn", "Sn", "Sn", "Sn", "Sn", "Sn", "Ba", "Ba", "Ba", "Pb", "Pb", "Pb", "Ba", "Ba", "Pb", "Pb", "Pb", "O", "O", "O", "O", "O", "O", "O", "O", "O", "O", "O", "O", "O", "O", "O", "O", "O", "O", "O", "O", "O", "O", "O", "O", "O", "O", "O", "O", "O", "O", "O", "O", "O", "O", "O", "O", "O", "O", "O", "Zr", "Zr", "Zr", "Zr", "Zr", "Zr", "Zr", "Zr", "Zr", "Zr", "Hf", "Hf", "Hf", "Sr", "Sr", "Sr", "Sr", "Sr", "Sr", "Sr", "Sr", "Sr", "Sr", "Sr", "Sr", "Sr"], "cell": [[5.801, 0.0, 0.0], [0.0, 5.801, 0.0], [0.003738, -0.004576, 49.304157]], "positions": [[1.349826, 1.549823, 49.141489], [1.346088, 1.554399, 8.070616], [1.346088, 1.554399, 16.3039], [4.250444, 1.349955, 8.234049], [4.250444, 1.349955, 16.467333], [1.554294, 4.446469, 49.303391], [1.550556, 4.451045, 8.232518], [1.550556, 4.451045, 16.465802], [4.454912, 4.246601, 8.395951], [4.454912, 4.246601, 16.629235], [0.1122, 0.228698, 2.058321], [0.1122, 0.228698, 10.291605], [0.1122, 0.228698, 18.524889], [2.671036, 2.789172, 2.058321], [2.671036, 2.789172, 10.291605], [2.671036, 2.789172, 18.524889], [1.346088, 1.554399, 4.279309], [1.346088, 1.554399, 12.512593], [1.346088, 1.554399, 20.745877], [4.250444, 1.349955, 4.115876], [4.250444, 1.349955, 12.34916], [4.250444, 1.349955, 20.582444], [1.550556, 4.451045, 4.117407], [1.550556, 4.451045, 12.350691], [1.550556, 4.451045, 20.583975], [4.454912, 4.246601, 3.953974], [4.454912, 4.246601, 12.187258], [4.454912, 4.246601, 20.420542], [5.6888, 5.572302, 6.174963], [5.6888, 5.572302, 14.408247], [3.129964, 3.011828, 6.174963], [3.129964, 3.011828, 14.408247], [3.129964, 3.011828, 22.641531], [-0.0, -0.0, 0.0], [5.801, -0.0, 8.233284], [5.801, -0.0, 16.466568], [2.9005, 2.9005, 8.233284], [2.9005, 2.9005, 16.466568], [5.801, -0.0, 4.116642], [5.801, -0.0, 12.349926], [5.801, -0.0, 20.58321], [2.9005, 2.9005, 4.116642], [2.9005, 2.9005, 12.349926], [2.9005, 2.9005, 20.58321], [2.932734, 5.768589, 2.058321], [2.932734, 5.768589, 10.291605], [2.932734, 5.768589, 18.524889], [0.134153, 2.765682, 2.058321], [0.134153, 2.765682, 10.291605], [0.134153, 2.765682, 18.524889], [2.868266, 0.032411, 6.174963], [2.868266, 0.032411, 14.408247], [5.666847, 3.035318, 6.174963], [5.666847, 3.035318, 14.408247], [5.666847, 3.035318, 22.641531], [1.238618, 1.663062, 24.375262], [1.239768, 1.661654, 32.579147], [1.240918, 1.660246, 40.783032], [4.139103, 1.237374, 25.007426], [4.140253, 1.235966, 33.211311], [4.141403, 1.234558, 41.415196], [4.138815, 1.237726, 0.314924], [1.662473, 4.562923, 24.377578], [1.663623, 4.561515, 32.581463], [1.664773, 4.560107, 40.785348], [4.562958, 4.137234, 25.009742], [4.564108, 4.135826, 33.213627], [4.565258, 4.134418, 41.417512], [4.56267, 4.137586, 0.31724], [0.425812, 0.100952, 26.744653], [0.426962, 0.099544, 34.948538], [0.428112, 0.098136, 43.152423], [2.480595, 2.997171, 26.75269], [2.481745, 2.995763, 34.956575], [2.482895, 2.994355, 43.16046], [1.265033, 1.647606, 29.108938], [1.266183, 1.646198, 37.312823], [1.267333, 1.64479, 45.516708], [4.153052, 1.261066, 28.481673], [4.154202, 1.259658, 36.685558], [4.155352, 1.25825, 44.889443], [1.649674, 4.537823, 29.107216], [1.650824, 4.536415, 37.311101], [1.651974, 4.535007, 45.514986], [4.537693, 4.151282, 28.479951], [4.538843, 4.149874, 36.683836], [4.539993, 4.148466, 44.887721], [5.375764, 5.699345, 22.640351], [5.376914, 5.697937, 30.844236], [5.378064, 5.696529, 39.048121], [5.379214, 5.695121, 47.252006], [3.322131, 2.801717, 30.836199], [3.323281, 2.800309, 39.040084], [3.324431, 2.798901, 47.243969], [5.801288, -0.000352, 24.692502], [5.802438, -0.00176, 32.896387], [5.803588, -0.003168, 41.100272], [2.900788, 2.900148, 24.692502], [2.901938, 2.89874, 32.896387], [2.903088, 2.897332, 41.100272], [2.9005, 2.9005, -0.0], [5.801863, -0.001056, 28.794445], [5.803013, -0.002464, 36.99833], [5.804163, -0.003872, 45.202215], [2.901363, 2.899444, 28.794445], [2.902513, 2.898036, 36.99833], [2.903663, 2.896628, 45.202215], [2.934902, 5.636431, 26.750015], [2.936052, 5.635023, 34.9539], [2.937202, 5.633615, 43.157785], [5.768279, 2.737014, 26.749413], [5.769429, 2.735606, 34.953298], [5.770579, 2.734198, 43.157183], [2.866674, 0.163866, 22.634989], [2.867824, 0.162458, 30.838874], [2.868974, 0.16105, 39.042759], [2.870124, 0.159642, 47.246644], [0.034446, 3.061874, 30.839476], [0.035596, 3.060466, 39.043361], [0.036746, 3.059058, 47.247246]]}, "structure_after_relaxing_A": {"symbols": ["O", "O", "O", "O", "O", "O", "O", "O", "O", "O", "O", "O", "O", "O", "O", "O", "O", "O", "O", "O", "O", "O", "O", "O", "O", "O", "O", "O", "O", "O", "O", "O", "O", "Sn", "Sn", "Sn", "Sn", "Sn", "Sn", "Sn", "Sn", "Sn", "Sn", "Sn", "Ba", "Ba", "Ba", "Pb", "Pb", "Pb", "Ba", "Ba", "Pb", "Pb", "Pb", "O", "O", "O", "O", "O", "O", "O", "O", "O", "O", "O", "O", "O", "O", "O", "O", "O", "O", "O", "O", "O", "O", "O", "O", "O", "O", "O", "O", "O", "O", "O", "O", "O", "O", "O", "O", "O", "O", "O", "Zr", "Zr", "Zr", "Zr", "Zr", "Zr", "Zr", "Zr", "Zr", "Zr", "Hf", "Hf", "Hf", "Sr", "Sr", "Sr", "Sr", "Sr", "Sr", "Sr", "Sr", "Sr", "Sr", "Sr", "Sr", "Sr"], "cell": [[5.801, 0.0, 0.0], [0.0, 5.801, 0.0], [0.003738, -0.004576, 49.304157]], "positions": [[1.313201, 1.578064, 49.028079], [1.346088, 1.554399, 8.070616], [1.365386, 1.526908, 16.275038], [4.250444, 1.349955, 8.234049], [4.281278, 1.383498, 16.532527], [1.592965, 4.525797, 49.077408], [1.550556, 4.451045, 8.232518], [1.531484, 4.433297, 16.409153], [4.454912, 4.246601, 8.395951], [4.433617, 4.259733, 16.641358], [0.17203, 0.209911, 2.059209], [0.1122, 0.228698, 10.291605], [0.191371, 0.192179, 18.525079], [2.653896, 2.845337, 2.083247], [2.671036, 2.789172, 10.291605], [2.603607, 2.834816, 18.532018], [1.558962, 1.33172, 4.280047], [1.346088, 1.554399, 12.512593], [1.361791, 1.553445, 20.833368], [4.476894, 1.585077, 4.055146], [4.250444, 1.349955, 12.34916], [4.267821, 1.368337, 20.42564], [1.300856, 4.216571, 4.178626], [1.550556, 4.451045, 12.350691], [1.617754, 4.517982, 20.777783], [4.235965, 4.464319, 3.970143], [4.454912, 4.246601, 12.187258], [4.460943, 4.259699, 20.317407], [5.66994, 5.591865, 6.179032], [5.6888, 5.572302, 14.408247], [3.129783, 2.99888, 6.174497], [3.129964, 3.011828, 14.408247], [3.18975, 2.86016, 22.609935], [-0.011331, 0.015264, -0.028442], [5.801, 0.0, 8.233284], [5.806532, -0.009326, 16.468355], [2.9005, 2.9005, 8.233284], [2.877928, 2.902134, 16.472411], [5.800991, -0.000177, 4.116599], [5.801, 0.0, 12.349926], [5.798505, -0.028218, 20.584667], [2.879728, 2.905041, 4.121593], [2.9005, 2.9005, 12.349926], [2.926477, 2.919922, 20.583326], [2.906686, 5.79781, 2.047296], [2.932734, 5.768589, 10.291605], [2.921096, 5.766436, 18.524905], [0.039733, 2.7721, 2.141772], [0.134153, 2.765682, 10.291605], [0.026046, 2.73286, 18.491087], [2.888217, 0.010542, 6.189468], [2.868266, 0.032411, 14.408247], [5.692219, 3.030272, 6.182328], [5.666847, 3.035318, 14.408247], [5.832403, 2.743217, 22.56227], [1.204934, 1.716928, 24.434499], [1.239768, 1.661654, 32.579147], [1.239928, 1.662527, 40.778121], [4.139858, 1.251143, 24.949267], [4.140253, 1.235966, 33.211311], [4.137859, 1.23616, 41.412058], [4.210696, 1.309265, 0.085326], [1.748614, 4.660255, 24.463601], [1.663623, 4.561515, 32.581463], [1.663547, 4.563982, 40.790606], [4.55926, 4.16419, 25.019986], [4.564108, 4.135826, 33.213627], [4.565034, 4.136692, 41.41811], [4.517838, 4.221477, 0.222322], [0.407985, 0.11836, 26.733185], [0.426962, 0.099544, 34.948538], [0.414905, 0.12008, 43.153695], [2.494615, 2.98209, 26.745293], [2.481745, 2.995763, 34.956575], [2.484469, 2.989227, 43.153757], [1.267213, 1.647943, 29.10222], [1.266183, 1.646198, 37.312823], [1.239092, 1.680703, 45.510441], [4.154909, 1.261669, 28.483525], [4.154202, 1.259658, 36.685558], [4.132072, 1.252358, 44.937199], [1.653055, 4.540593, 29.093676], [1.650824, 4.536415, 37.311101], [1.678594, 4.577512, 45.460783], [4.543523, 4.148981, 28.474856], [4.538843, 4.149874, 36.683836], [4.548597, 4.146425, 44.893276], [5.485763, 5.890042, 22.605712], [5.379864, 5.6983, 30.840851], [5.378064, 5.696529, 39.048121], [5.444144, 5.683959, 47.25207], [3.320718, 2.804351, 30.83375], [3.323281, 2.800309, 39.040084], [3.252185, 2.890409, 47.236292], [5.82148, -0.044329, 24.690361], [5.802438, -0.00176, 32.896387], [5.800844, 0.000937, 41.099492], [2.899648, 2.90806, 24.693652], [2.901938, 2.89874, 32.896387], [2.902967, 2.899478, 41.096045], [2.923366, 2.92693, -0.025634], [5.801005, -0.001364, 28.790932], [5.803013, -0.002464, 36.99833], [5.809089, -0.003825, 45.202595], [2.90575, 2.902089, 28.790474], [2.902513, 2.898036, 36.99833], [2.887558, 2.905265, 45.189431], [2.935798, 5.649514, 26.72697], [2.936052, 5.635023, 34.9539], [2.931981, 5.63839, 43.163815], [5.771887, 2.719631, 26.734166], [5.769429, 2.735606, 34.953298], [5.768776, 2.737458, 43.161459], [2.903056, 0.101047, 22.588319], [2.867051, 0.163546, 30.832918], [2.868974, 0.16105, 39.042759], [2.881472, 0.139764, 47.25183], [0.035726, 3.059946, 30.834015], [0.035596, 3.060466, 39.043361], [0.007399, 3.028718, 47.295502]]}}, "run_times": ["r²SCAN relaxation of a strained layer in the DFT code, 4 runs (20 atoms): 36 to 70 s each on 16 vCPUs (AMD EPYC).", "r²SCAN bands and permittivity of a strained layer in the DFT code, 2 runs (20 atoms): 166 to 374 s each on 16 vCPUs (Intel Xeon).", "r²SCAN, HSE06, dielectric-dependent hybrid and spin–orbit levels of a strained layer in the DFT code, 2 runs (20 atoms): 121 to 222 s each on 16 vCPUs (AMD EPYC).", "r²SCAN relaxation of the superlattice (120 atoms): 436 s on 16 vCPUs (Intel Xeon)."]}